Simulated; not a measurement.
{"material": "amorphous Si₃N₄ on AlGaAs₂", "family": "amorphous insulators on silicon, germanium and other cubic channels", "design": {"channel": "AlGaAs2", "host": "Si", "guest": null, "share": 0.1, "nitrogen": 1}, "what": "one periodic stack of amorphous Si₃N₄ and AlGaAs₂(001), with two interfaces", "formula": "Al24Ga24As40N108Si75", "method": "A stack is periodic, with two abrupt interfaces on AlGaAs₂(001), and has no native oxide, interlayer, hydrogen or fixed charge. Both of the channel's faces end in Al and Ga. The insulator has just enough extra anions to take the electrons of the faces' cut bonds. The channel is an unstrained, ordered cell of eight atoms, and not a random alloy. The insulator was melted and quenched between the faces by the learned potential PET-MAD, with every mass set to 25 u, under restraints that keep the channel whole, its back bonds free of anions, the anions apart and the film unpolarised. Then r²SCAN relaxed it for up to about eight steps at one k-point, with the channel's inner planes held, and lined up the two sides by the potentials at their atoms. The insulator's edges are medians over 4 cells of the glass alone, which PET-MAD quenched and r²SCAN relaxed. They are from PBE0 with 1/ε∞ of exact exchange, in one snapshot of PET-MAD's zero-point and 300 K vibrations. The channel's edges are HSE06's at r²SCAN's lattice, with the valence edge raised as spin–orbit coupling raises r²SCAN's. The code is our DFT code, but for the channel's lattice and spin–orbit shift and the glass's ε∞, which are VASP's.", "check_against_measurements": {"summary": "This method failed its check, against internal photoemission from one group on 12 channels and photoemission from seven groups on silicon. Between channels, a change in the insulator's conduction edge over the channel's valence edge was 0.68 eV off (root mean square), where 0.5 was allowed and predicting no change gives 0.70. A change of insulator was 0.69 eV off for electrons, against 0.64, and 0.87 for holes, against 0.92. Without silica, both were about twice as far off as predicting no change. Against internal photoemission, the conduction edges of insulators other than silica lay 0.5 eV too low on silicon, on average, and 0.5 eV too high on germanium. Barriers for holes were 0.7 eV too high on average, and Al₂O₃'s and HfO₂'s on silicon 0.9 to 2.3 eV too high. Nine of the alloy channels weren't compared, SiGe among them. The channel's gap, which the barrier for electrons subtracts, is unchecked, as are the density, the permittivity and the bonds.", "properties": {}}, "caveats": ["The potential feels no long-range field, and it sets where the ions near the interface end up, and so the interface's dipole. Melting eight pairs again in r²SCAN moved their mean barriers by up to 0.7 eV, and the standard errors leave that out.", "A stack has a gap if r²SCAN gives it over 0.3 eV at its one k-point. The others are averaged in, and the mean is unsound if they are the majority.", "By our own rule, a cell is partly crystallised if its cations' strongest Bragg peak is over half a perfect crystal's. Glassy ones have 0.15 to 0.4 of it, and some lie between.", "The hybrid's gaps of these glasses can miss those of real films by about 2 eV either way. Silica's is 9.9 eV against a measured 8.9 (Afanas'ev and Stesmans, 2000)."], "this_stack": {"electron_barrier_ev": 1.171, "hole_barrier_ev": 1.749, "r2scan_gap_at_one_k_point_ev": 1.584}, "mean_of_all_stacks": {"electron_barrier_ev": null, "hole_barrier_ev": null, "percent_with_a_gap": 30.0}, "partly_crystallised": false, "strongest_bragg_peak_of_the_cations": 0.152, "mean_atom_of_the_channel_faces": {"bonds_to_insulator_anions": 1.75, "bonds_to_insulator_cations": 0.312, "bonds_along_the_face": 0.0, "share_with_under_four_bonds": 0.25}, "largest_force_left_ev_angstrom": 0.091, "quench_ps": 13.8, "structure_from_learned_potential": {"lattice_angstrom": [[11.347, 0.0, 0.0], [0.0, 11.347, 0.0], [0.0, 0.0, 33.152]], "sites_fractional": [["Al", 0.0278, 0.9863, 0.4393], ["Ga", 0.2161, 0.2184, 0.4284], ["Al", 0.9965, 0.5186, 0.4324], ["Ga", 0.218, 0.7229, 0.4245], ["Al", 0.4762, 0.979, 0.4315], ["Ga", 0.7971, 0.2844, 0.4227], ["Al", 0.5275, 0.5114, 0.4353], ["Ga", 0.7206, 0.7095, 0.4146], ["As", 0.1213, 0.3787, 0.389], ["As", 0.3728, 0.1193, 0.3879], ["As", 0.1217, 0.8748, 0.3831], ["As", 0.3792, 0.6169, 0.3904], ["As", 0.6306, 0.3783, 0.3856], ["As", 0.8891, 0.1141, 0.3904], ["As", 0.6206, 0.8801, 0.3872], ["As", 0.8793, 0.6216, 0.3798], ["Al", 0.0019, 0.249, 0.3448], ["Ga", 0.2486, 0.9969, 0.3422], ["Al", 0.0009, 0.7539, 0.3408], ["Ga", 0.2509, 0.4952, 0.3449], ["Al", 0.5031, 0.2501, 0.3444], ["Ga", 0.7555, 0.0081, 0.3441], ["Al", 0.493, 0.7469, 0.3438], ["Ga", 0.748, 0.4969, 0.3403], ["As", 0.1246, 0.125, 0.2995], ["As", 0.3754, 0.375, 0.2995], ["As", 0.1246, 0.625, 0.2995], ["As", 0.3754, 0.875, 0.2995], ["As", 0.6246, 0.125, 0.2995], ["As", 0.8754, 0.375, 0.2995], ["As", 0.6246, 0.625, 0.2995], ["As", 0.8754, 0.875, 0.2995], ["Al", 0.0, 0.0, 0.2567], ["Ga", 0.25, 0.25, 0.2567], ["Al", 0.0, 0.5, 0.2567], ["Ga", 0.25, 0.75, 0.2567], ["Al", 0.5, 0.0, 0.2567], ["Ga", 0.75, 0.25, 0.2567], ["Al", 0.5, 0.5, 0.2567], ["Ga", 0.75, 0.75, 0.2567], ["As", 0.1246, 0.375, 0.2139], ["As", 0.3754, 0.125, 0.2139], ["As", 0.1246, 0.875, 0.2139], ["As", 0.3754, 0.625, 0.2139], ["As", 0.6246, 0.375, 0.2139], ["As", 0.8754, 0.125, 0.2139], ["As", 0.6246, 0.875, 0.2139], ["As", 0.8754, 0.625, 0.2139], ["Al", 0.0, 0.25, 0.1711], ["Ga", 0.25, 0.0, 0.1711], ["Al", 0.0, 0.75, 0.1711], ["Ga", 0.25, 0.5, 0.1711], ["Al", 0.5, 0.25, 0.1711], ["Ga", 0.75, 0.0, 0.1711], ["Al", 0.5, 0.75, 0.1711], ["Ga", 0.75, 0.5, 0.1711], ["As", 0.1246, 0.125, 0.1284], ["As", 0.3754, 0.375, 0.1284], ["As", 0.1246, 0.625, 0.1284], ["As", 0.3754, 0.875, 0.1284], ["As", 0.6246, 0.125, 0.1284], ["As", 0.8754, 0.375, 0.1284], ["As", 0.6246, 0.625, 0.1284], ["As", 0.8754, 0.875, 0.1284], ["Al", 0.003, 0.9942, 0.0901], ["Ga", 0.2517, 0.2563, 0.0823], ["Al", 0.0012, 0.5022, 0.0822], ["Ga", 0.2577, 0.7418, 0.0863], ["Al", 0.4987, 0.9992, 0.0849], ["Ga", 0.7446, 0.2582, 0.0841], ["Al", 0.511, 0.4888, 0.0837], ["Ga", 0.7526, 0.7516, 0.0848], ["As", 0.1201, 0.3757, 0.0355], ["As", 0.3884, 0.132, 0.0396], ["As", 0.1279, 0.8733, 0.0492], ["As", 0.3915, 0.621, 0.0432], ["As", 0.6336, 0.3786, 0.0333], ["As", 0.8814, 0.1215, 0.051], ["As", 0.6217, 0.8688, 0.0413], ["As", 0.8819, 0.6394, 0.0379], ["Al", 0.0076, 0.2054, 0.9991], ["Ga", 0.2318, 0.0203, 0.0084], ["Al", 0.9886, 0.7968, 0.0], ["Ga", 0.2571, 0.5158, 0.9995], ["Al", 0.5315, 0.2206, 0.9878], ["Ga", 0.7263, 0.0339, 0.0129], ["Al", 0.5339, 0.7149, 0.9946], ["Ga", 0.7613, 0.5304, 0.9889], ["N", 0.3416, 0.1008, 0.8735], ["Si", 0.298, 0.5698, 0.9226], ["Si", 0.8453, 0.6136, 0.8144], ["Si", 0.5899, 0.8754, 0.5051], ["N", 0.8481, 0.3117, 0.7266], ["N", 0.3247, 0.4757, 0.7973], ["N", 0.3567, 0.6004, 0.558], ["N", 0.4593, 0.9341, 0.4855], ["Si", 0.4672, 0.1141, 0.9026], ["Si", 0.7865, 0.2948, 0.5777], ["Si", 0.1805, 0.1399, 0.5007], ["N", 0.665, 0.1357, 0.9742], ["N", 0.8372, 0.9139, 0.6421], ["N", 0.1728, 0.9796, 0.828], ["Si", 0.7811, 0.766, 0.659], ["N", 0.0537, 0.5534, 0.6615], ["N", 0.255, 0.798, 0.6811], ["N", 0.0449, 0.8114, 0.633], ["N", 0.4774, 0.3992, 0.4721], ["Si", 0.9055, 0.4228, 0.7639], ["Si", 0.094, 0.9802, 0.9477], ["N", 0.91, 0.2236, 0.5972], ["N", 0.2242, 0.0162, 0.5302], ["N", 0.9938, 0.6744, 0.8122], ["N", 0.2065, 0.7175, 0.8297], ["N", 0.8781, 0.3334, 0.5373], ["Si", 0.5703, 0.7185, 0.6406], ["N", 0.8278, 0.6578, 0.5161], ["Si", 0.1432, 0.4177, 0.6507], ["Si", 0.4895, 0.1051, 0.7803], ["N", 0.8789, 0.6973, 0.6866], ["Si", 0.9759, 0.2403, 0.7073], ["N", 0.0637, 0.287, 0.6633], ["Si", 0.9032, 0.5951, 0.9073], ["N", 0.8405, 0.9442, 0.7855], ["N", 0.7404, 0.3346, 0.9217], ["Si", 0.4025, 0.5164, 0.6755], ["N", 0.7066, 0.4101, 0.5992], ["Si", 0.6149, 0.2115, 0.8286], ["N", 0.6192, 0.3191, 0.674], ["N", 0.4675, 0.0443, 0.5855], ["Si", 0.3463, 0.7299, 0.8515], ["Si", 0.4054, 0.9066, 0.5907], ["N", 0.3964, 0.9799, 0.7903], ["Si", 0.3443, 0.4683, 0.5853], ["N", 0.1562, 0.8602, 0.7631], ["N", 0.5818, 0.1541, 0.8738], ["N", 0.703, 0.6617, 0.6242], ["N", 0.2242, 0.8198, 0.4741], ["Si", 0.9299, 0.8072, 0.9071], ["N", 0.2252, 0.9172, 0.9625], ["N", 0.4383, 0.223, 0.9389], ["Si", 0.993, 0.4179, 0.8513], ["N", 0.6379, 0.1045, 0.7924], ["Si", 0.9195, 0.5591, 0.6907], ["Si", 0.6184, 0.7786, 0.8469], ["Si", 0.9631, 0.2095, 0.5469], ["Si", 0.8902, 0.3596, 0.9326], ["N", 0.8914, 0.405, 0.4518], ["N", 0.4473, 0.4616, 0.6273], ["N", 0.8955, 0.2444, 0.9642], ["Si", 0.6029, 0.9154, 0.7066], ["N", 0.3416, 0.5896, 0.8752], ["N", 0.0823, 0.6478, 0.4501], ["Si", 0.5503, 0.1655, 0.5636], ["N", 0.8218, 0.4701, 0.6644], ["Si", 0.7517, 0.3623, 0.6905], ["N", 0.9108, 0.8558, 0.562], ["Si", 0.4655, 0.8461, 0.7791], ["N", 0.0875, 0.7045, 0.5348], ["Si", 0.2131, 0.1951, 0.7512], ["N", 0.4606, 0.4337, 0.7161], ["N", 0.6885, 0.4544, 0.5071], ["N", 0.3181, 0.4437, 0.9472], ["N", 0.5738, 0.7497, 0.8953], ["Si", 0.8283, 0.0137, 0.6794], ["Si", 0.4858, 0.8508, 0.9165], ["N", 0.8101, 0.7113, 0.9141], ["Si", 0.7492, 0.1202, 0.5132], ["Si", 0.2329, 0.7764, 0.7308], ["N", 0.9843, 0.3569, 0.8039], ["Si", 0.7659, 0.1947, 0.9421], ["N", 0.2029, 0.4132, 0.6035], ["N", 0.1936, 0.6779, 0.6086], ["N", 0.1155, 0.0041, 0.8976], ["N", 0.1617, 0.6522, 0.7446], ["N", 0.2553, 0.0585, 0.7346], ["Si", 0.1132, 0.7303, 0.7875], ["Si", 0.2149, 0.2929, 0.5704], ["N", 0.4926, 0.7855, 0.6012], ["Si", 0.9591, 0.9118, 0.6088], ["N", 0.8999, 0.5015, 0.9475], ["N", 0.58, 0.7327, 0.5231], ["N", 0.0252, 0.6851, 0.8979], ["N", 0.6382, 0.6235, 0.9669], ["N", 0.9221, 0.6109, 0.5955], ["Si", 0.2489, 0.9814, 0.8736], ["Si", 0.0832, 0.7606, 0.4851], ["N", 0.6398, 0.6232, 0.4525], ["N", 0.1134, 0.1086, 0.4565], ["Si", 0.2765, 0.4737, 0.8445], ["N", 0.3202, 0.341, 0.87], ["N", 0.5126, 0.2287, 0.5185], ["N", 0.2369, 0.6589, 0.9555], ["Si", 0.2941, 0.7973, 0.9495], ["N", 0.7972, 0.1042, 0.8992], ["N", 0.4579, 0.9337, 0.6878], ["N", 0.7523, 0.7293, 0.8264], ["N", 0.3347, 0.8442, 0.8907], ["N", 0.3085, 0.2932, 0.7332], ["N", 0.0019, 0.4839, 0.7279], ["Si", 0.5737, 0.3667, 0.6262], ["N", 0.926, 0.1225, 0.6769], ["N", 0.2072, 0.2124, 0.8048], ["N", 0.7204, 0.0127, 0.7125], ["N", 0.2866, 0.2296, 0.4807], ["N", 0.7407, 0.2956, 0.8404], ["Si", 0.5997, 0.3341, 0.4941], ["N", 0.1095, 0.2268, 0.539], ["N", 0.9763, 0.8763, 0.9518], ["Si", 0.1952, 0.8142, 0.6349], ["Si", 0.0433, 0.6592, 0.6239], ["Si", 0.9983, 0.1695, 0.6334], ["Si", 0.8882, 0.9348, 0.5177], ["Si", 0.664, 0.0306, 0.8851], ["Si", 0.7149, 0.9927, 0.768], ["N", 0.7251, 0.244, 0.4792], ["N", 0.4762, 0.7645, 0.8231], ["N", 0.977, 0.8788, 0.4801], ["Si", 0.8171, 0.3799, 0.4943], ["Si", 0.8143, 0.8742, 0.8284], ["N", 0.1035, 0.0941, 0.981], ["N", 0.4896, 0.1421, 0.7309], ["N", 0.4605, 0.2278, 0.8103], ["Si", 0.3294, 0.218, 0.8377], ["N", 0.5413, 0.9877, 0.9164], ["Si", 0.4505, 0.2719, 0.7053], ["N", 0.5966, 0.8894, 0.7577], ["N", 0.0506, 0.0416, 0.6058], ["N", 0.3433, 0.8172, 0.5473], ["Si", 0.3062, 0.9026, 0.5055], ["Si", 0.9251, 0.698, 0.5509], ["N", 0.8773, 0.5184, 0.8604], ["Si", 0.3858, 0.0616, 0.7047], ["Si", 0.3894, 0.311, 0.5029], ["Si", 0.0879, 0.6462, 0.8535], ["N", 0.3297, 0.3649, 0.547], ["N", 0.0606, 0.205, 0.748], ["N", 0.6459, 0.5307, 0.884], ["Si", 0.7233, 0.4114, 0.877], ["N", 0.7157, 0.9628, 0.5058], ["N", 0.3867, 0.172, 0.668], ["Si", 0.6965, 0.6123, 0.5006], ["N", 0.1258, 0.4957, 0.8563], ["N", 0.4386, 0.7979, 0.961], ["N", 0.8977, 0.09, 0.5206], ["Si", 0.2411, 0.9745, 0.781], ["N", 0.2678, 0.9306, 0.6119], ["N", 0.2475, 0.4881, 0.6838], ["Si", 0.1935, 0.0386, 0.5837], ["N", 0.3813, 0.7722, 0.7435], ["N", 0.9711, 0.1314, 0.834], ["N", 0.9296, 0.8934, 0.8631], ["N", 0.8095, 0.5229, 0.7773], ["Si", 0.131, 0.5476, 0.7117], ["N", 0.508, 0.2524, 0.6024], ["Si", 0.3571, 0.4161, 0.7551], ["Si", 0.4032, 0.7898, 0.6928], ["Si", 0.6638, 0.6445, 0.9162], ["Si", 0.399, 0.1582, 0.6179], ["Si", 0.2256, 0.6927, 0.559], ["Si", 0.8632, 0.2047, 0.864], ["Si", 0.3571, 0.3292, 0.9193], ["Si", 0.0346, 0.001, 0.8531], ["N", 0.6432, 0.8097, 0.6737], ["Si", 0.4592, 0.7142, 0.5553], ["N", 0.4579, 0.6616, 0.671], ["N", 0.2604, 0.17, 0.5963], ["N", 0.7002, 0.1736, 0.5598], ["N", 0.6821, 0.9195, 0.8519], ["Si", 0.7873, 0.5383, 0.6178], ["N", 0.9561, 0.3127, 0.8867], ["Si", 0.0494, 0.2212, 0.8007]]}, "structure_after_r2scan": {"lattice_angstrom": [[11.347, 0.0, 0.0], [0.0, 11.347, 0.0], [0.0, 0.0, 33.152]], "sites_fractional": [["Al", 0.0212, 0.9884, 0.4387], ["Ga", 0.2115, 0.2192, 0.4278], ["Al", 0.9925, 0.52, 0.433], ["Ga", 0.2151, 0.7233, 0.4241], ["Al", 0.4711, 0.9819, 0.4309], ["Ga", 0.7941, 0.286, 0.4225], ["Al", 0.523, 0.5122, 0.4346], ["Ga", 0.7174, 0.7131, 0.4151], ["As", 0.1193, 0.3803, 0.3893], ["As", 0.3688, 0.1215, 0.3875], ["As", 0.1197, 0.8755, 0.3831], ["As", 0.376, 0.6181, 0.3903], ["As", 0.6283, 0.3783, 0.3857], ["As", 0.8859, 0.1159, 0.3905], ["As", 0.6181, 0.8832, 0.3877], ["As", 0.8759, 0.6241, 0.3807], ["Al", 0.0016, 0.2496, 0.3446], ["Ga", 0.2475, 0.9963, 0.3418], ["Al", 0.9997, 0.753, 0.3407], ["Ga", 0.2495, 0.4954, 0.3445], ["Al", 0.5021, 0.2497, 0.344], ["Ga", 0.7551, 0.0081, 0.3436], ["Al", 0.4926, 0.7468, 0.3439], ["Ga", 0.7476, 0.4975, 0.3406], ["As", 0.1246, 0.125, 0.2995], ["As", 0.3754, 0.375, 0.2995], ["As", 0.1246, 0.625, 0.2995], ["As", 0.3754, 0.875, 0.2995], ["As", 0.6246, 0.125, 0.2995], ["As", 0.8754, 0.375, 0.2995], ["As", 0.6246, 0.625, 0.2995], ["As", 0.8754, 0.875, 0.2995], ["Al", 0.0, 0.0, 0.2567], ["Ga", 0.25, 0.25, 0.2567], ["Al", 0.0, 0.5, 0.2567], ["Ga", 0.25, 0.75, 0.2567], ["Al", 0.5, 0.0, 0.2567], ["Ga", 0.75, 0.25, 0.2567], ["Al", 0.5, 0.5, 0.2567], ["Ga", 0.75, 0.75, 0.2567], ["As", 0.1246, 0.375, 0.2139], ["As", 0.3754, 0.125, 0.2139], ["As", 0.1246, 0.875, 0.2139], ["As", 0.3754, 0.625, 0.2139], ["As", 0.6246, 0.375, 0.2139], ["As", 0.8754, 0.125, 0.2139], ["As", 0.6246, 0.875, 0.2139], ["As", 0.8754, 0.625, 0.2139], ["Al", 0.0, 0.25, 0.1711], ["Ga", 0.25, 0.0, 0.1711], ["Al", 0.0, 0.75, 0.1711], ["Ga", 0.25, 0.5, 0.1711], ["Al", 0.5, 0.25, 0.1711], ["Ga", 0.75, 0.0, 0.1711], ["Al", 0.5, 0.75, 0.1711], ["Ga", 0.75, 0.5, 0.1711], ["As", 0.1246, 0.125, 0.1284], ["As", 0.3754, 0.375, 0.1284], ["As", 0.1246, 0.625, 0.1284], ["As", 0.3754, 0.875, 0.1284], ["As", 0.6246, 0.125, 0.1284], ["As", 0.8754, 0.375, 0.1284], ["As", 0.6246, 0.625, 0.1284], ["As", 0.8754, 0.875, 0.1284], ["Al", 0.0015, 0.995, 0.0895], ["Ga", 0.2514, 0.2557, 0.0828], ["Al", 0.0003, 0.5028, 0.0824], ["Ga", 0.2557, 0.743, 0.0865], ["Al", 0.498, 0.0, 0.0845], ["Ga", 0.7421, 0.2592, 0.0841], ["Al", 0.5095, 0.4901, 0.0832], ["Ga", 0.7519, 0.7527, 0.0848], ["As", 0.1174, 0.3736, 0.0362], ["As", 0.3863, 0.1328, 0.0392], ["As", 0.1266, 0.8729, 0.0487], ["As", 0.3882, 0.6228, 0.0429], ["As", 0.632, 0.3798, 0.0326], ["As", 0.8777, 0.1223, 0.0508], ["As", 0.6196, 0.8684, 0.041], ["As", 0.8816, 0.6403, 0.0378], ["Al", 0.0023, 0.2075, 0.9991], ["Ga", 0.2284, 0.0221, 0.0084], ["Al", 0.9901, 0.7942, 0.9986], ["Ga", 0.2538, 0.513, 0.0004], ["Al", 0.5271, 0.2223, 0.9875], ["Ga", 0.7232, 0.0345, 0.0122], ["Al", 0.5286, 0.7167, 0.9942], ["Ga", 0.7576, 0.5333, 0.9887], ["N", 0.3353, 0.104, 0.8733], ["Si", 0.2863, 0.573, 0.9227], ["Si", 0.8392, 0.6174, 0.8141], ["Si", 0.5858, 0.8766, 0.504], ["N", 0.8429, 0.3164, 0.7261], ["N", 0.3187, 0.4807, 0.7977], ["N", 0.351, 0.603, 0.5571], ["N", 0.454, 0.934, 0.4846], ["Si", 0.4609, 0.118, 0.9025], ["Si", 0.7807, 0.2968, 0.5775], ["Si", 0.1749, 0.1415, 0.5002], ["N", 0.661, 0.1388, 0.9743], ["N", 0.8332, 0.9158, 0.6426], ["N", 0.1672, 0.9834, 0.828], ["Si", 0.7752, 0.7691, 0.6594], ["N", 0.0467, 0.5563, 0.6608], ["N", 0.2483, 0.8008, 0.6805], ["N", 0.039, 0.8122, 0.632], ["N", 0.4724, 0.4001, 0.4715], ["Si", 0.9007, 0.4265, 0.7634], ["Si", 0.0891, 0.9835, 0.9477], ["N", 0.9048, 0.2262, 0.5972], ["N", 0.219, 0.0184, 0.5299], ["N", 0.9883, 0.677, 0.8119], ["N", 0.2003, 0.7203, 0.8296], ["N", 0.8721, 0.3349, 0.5372], ["Si", 0.5646, 0.7234, 0.6398], ["N", 0.8226, 0.6611, 0.5147], ["Si", 0.1376, 0.421, 0.6501], ["Si", 0.4832, 0.1088, 0.7801], ["N", 0.8714, 0.7011, 0.6878], ["Si", 0.9703, 0.2446, 0.7068], ["N", 0.0576, 0.2907, 0.663], ["Si", 0.8977, 0.5983, 0.9072], ["N", 0.833, 0.9476, 0.7851], ["N", 0.7367, 0.3391, 0.9214], ["Si", 0.3967, 0.5211, 0.6748], ["N", 0.7002, 0.413, 0.5989], ["Si", 0.6078, 0.215, 0.8285], ["N", 0.611, 0.3253, 0.6741], ["N", 0.4597, 0.0481, 0.5854], ["Si", 0.3404, 0.7322, 0.8515], ["Si", 0.3991, 0.9092, 0.59], ["N", 0.3903, 0.984, 0.79], ["Si", 0.3373, 0.4711, 0.5846], ["N", 0.151, 0.8633, 0.7632], ["N", 0.5755, 0.1573, 0.8736], ["N", 0.6977, 0.6646, 0.6247], ["N", 0.2194, 0.8224, 0.4737], ["Si", 0.924, 0.8107, 0.9069], ["N", 0.221, 0.9212, 0.9618], ["N", 0.4319, 0.2264, 0.9392], ["Si", 0.9871, 0.4212, 0.8511], ["N", 0.6316, 0.1084, 0.7921], ["Si", 0.9129, 0.5627, 0.6903], ["Si", 0.6125, 0.7817, 0.8468], ["Si", 0.9578, 0.2119, 0.5467], ["Si", 0.8859, 0.3629, 0.9325], ["N", 0.8877, 0.4063, 0.4521], ["N", 0.4403, 0.4651, 0.6268], ["N", 0.8901, 0.2485, 0.9645], ["Si", 0.596, 0.9207, 0.7059], ["N", 0.3351, 0.5925, 0.8756], ["N", 0.0797, 0.6485, 0.4502], ["Si", 0.5443, 0.1686, 0.5636], ["N", 0.8149, 0.474, 0.6641], ["Si", 0.7448, 0.3665, 0.6903], ["N", 0.9045, 0.8582, 0.5618], ["Si", 0.4592, 0.85, 0.7788], ["N", 0.0818, 0.7081, 0.5343], ["Si", 0.2074, 0.1999, 0.751], ["N", 0.4539, 0.4392, 0.7156], ["N", 0.6826, 0.4563, 0.5071], ["N", 0.3042, 0.4451, 0.947], ["N", 0.5675, 0.753, 0.8952], ["Si", 0.8226, 0.0172, 0.6792], ["Si", 0.4796, 0.8538, 0.9166], ["N", 0.8043, 0.7142, 0.9144], ["Si", 0.7441, 0.1227, 0.5132], ["Si", 0.2263, 0.78, 0.7303], ["N", 0.978, 0.3606, 0.8036], ["Si", 0.7608, 0.1991, 0.9419], ["N", 0.1968, 0.4152, 0.603], ["N", 0.1886, 0.6794, 0.6078], ["N", 0.1092, 0.0077, 0.8975], ["N", 0.1553, 0.6557, 0.7439], ["N", 0.2492, 0.0627, 0.7345], ["Si", 0.1078, 0.7329, 0.7872], ["Si", 0.2091, 0.2948, 0.5698], ["N", 0.4878, 0.7886, 0.6], ["Si", 0.953, 0.9135, 0.6085], ["N", 0.8966, 0.5047, 0.9474], ["N", 0.575, 0.7335, 0.5222], ["N", 0.0187, 0.689, 0.8974], ["N", 0.6333, 0.6252, 0.967], ["N", 0.9158, 0.6125, 0.5946], ["Si", 0.2428, 0.9845, 0.8737], ["Si", 0.0782, 0.7632, 0.4843], ["N", 0.6349, 0.6233, 0.4517], ["N", 0.1082, 0.1097, 0.4561], ["Si", 0.2709, 0.4772, 0.8449], ["N", 0.313, 0.3437, 0.8701], ["N", 0.5067, 0.2319, 0.5186], ["N", 0.2279, 0.6635, 0.9555], ["Si", 0.2884, 0.8002, 0.9489], ["N", 0.7911, 0.108, 0.8991], ["N", 0.4514, 0.9385, 0.687], ["N", 0.7466, 0.7334, 0.826], ["N", 0.3281, 0.8466, 0.8908], ["N", 0.3033, 0.2989, 0.7337], ["N", 0.996, 0.4878, 0.7272], ["Si", 0.5668, 0.3706, 0.6259], ["N", 0.9202, 0.1261, 0.6769], ["N", 0.2008, 0.2148, 0.8045], ["N", 0.7138, 0.0171, 0.7122], ["N", 0.2808, 0.2316, 0.4805], ["N", 0.7341, 0.2987, 0.8404], ["Si", 0.5941, 0.3357, 0.4936], ["N", 0.1039, 0.2289, 0.5385], ["N", 0.9717, 0.8786, 0.9518], ["Si", 0.1893, 0.8156, 0.6341], ["Si", 0.0377, 0.6604, 0.6226], ["Si", 0.9932, 0.1715, 0.6332], ["Si", 0.8825, 0.9369, 0.5173], ["Si", 0.6579, 0.0342, 0.8853], ["Si", 0.7076, 0.9965, 0.7675], ["N", 0.7196, 0.2462, 0.4792], ["N", 0.4696, 0.768, 0.8229], ["N", 0.9719, 0.8815, 0.4798], ["Si", 0.8112, 0.3814, 0.4941], ["Si", 0.8079, 0.8787, 0.8282], ["N", 0.0991, 0.0968, 0.9813], ["N", 0.4821, 0.1466, 0.7308], ["N", 0.4544, 0.2312, 0.8105], ["Si", 0.3228, 0.2213, 0.8377], ["N", 0.5345, 0.991, 0.9164], ["Si", 0.4435, 0.2761, 0.7049], ["N", 0.5894, 0.8939, 0.7568], ["N", 0.0445, 0.0431, 0.6059], ["N", 0.3382, 0.8197, 0.5467], ["Si", 0.3017, 0.9056, 0.5048], ["Si", 0.9194, 0.7007, 0.5499], ["N", 0.87, 0.5209, 0.8602], ["Si", 0.3787, 0.066, 0.7043], ["Si", 0.3838, 0.3131, 0.5023], ["Si", 0.082, 0.6492, 0.8533], ["N", 0.3237, 0.3673, 0.5465], ["N", 0.0553, 0.2104, 0.7476], ["N", 0.6405, 0.534, 0.8839], ["Si", 0.7187, 0.4157, 0.8765], ["N", 0.7107, 0.9652, 0.5058], ["N", 0.3795, 0.177, 0.6677], ["Si", 0.6908, 0.6136, 0.4997], ["N", 0.1196, 0.4988, 0.8567], ["N", 0.4325, 0.8002, 0.961], ["N", 0.8923, 0.0919, 0.521], ["Si", 0.2351, 0.9785, 0.7808], ["N", 0.2614, 0.9318, 0.6111], ["N", 0.2416, 0.493, 0.6825], ["Si", 0.1871, 0.0406, 0.5831], ["N", 0.3747, 0.778, 0.7428], ["N", 0.9655, 0.1347, 0.8337], ["N", 0.9231, 0.897, 0.8629], ["N", 0.8037, 0.5258, 0.7771], ["Si", 0.1248, 0.5515, 0.7108], ["N", 0.5024, 0.2551, 0.6024], ["Si", 0.3544, 0.4208, 0.7558], ["Si", 0.3968, 0.7944, 0.6921], ["Si", 0.6579, 0.6475, 0.9161], ["Si", 0.3919, 0.1619, 0.6175], ["Si", 0.2205, 0.6951, 0.5581], ["Si", 0.8569, 0.2079, 0.8636], ["Si", 0.3494, 0.3321, 0.9194], ["Si", 0.0288, 0.0041, 0.8529], ["N", 0.6371, 0.8153, 0.673], ["Si", 0.454, 0.7164, 0.5541], ["N", 0.4522, 0.6664, 0.6704], ["N", 0.2527, 0.1723, 0.5963], ["N", 0.6943, 0.1755, 0.5599], ["N", 0.6762, 0.923, 0.8521], ["Si", 0.7812, 0.5411, 0.6171], ["N", 0.9504, 0.3158, 0.8863], ["Si", 0.0433, 0.2247, 0.8004]]}, "definitions": "The barrier for holes is the channel's valence edge less the insulator's, and that for electrons is the insulator's conduction edge less the channel's. By our own rule, the glass's valence edge passes over one filled level for every 20 anions, which in oxides usually puts it 0.2 to 0.7 eV under the highest, and with nitrogen can put it further. Its conduction edge passes over up to as many empty levels that are spread over fewer than ten atoms.", "notes_on_the_results": {"why_null": "Most of this design's stacks have no gap, so charge can cross their interfaces and pin the line-up. The mean barriers are left null, as are those of each stack with no gap."}, "run_times": ["r²SCAN and HSE06 on the channel's crystal in our DFT code (8 atoms): 41 s on 16 vCPUs (AMD EPYC).", "melt, quench and vibrations of the glass with PET-MAD, 6 runs (133 atoms): 1,193 to 2,616 s each on 4 vCPUs (AMD EPYC, Intel Xeon).", "r²SCAN relaxation of the glass in our DFT code, 4 runs (133 atoms): 79 to 290 s each on 16 vCPUs (AMD EPYC, Intel Xeon).", "levels of the glass in our DFT code, once with HSE06 and twice with dielectric-dependent PBE0, 4 runs (133 atoms): 159 to 554 s each on 16 vCPUs (AMD EPYC).", "r²SCAN relaxation of the glass in our DFT code, with no result, 2 runs: 426 to 489 s each on 16 vCPUs (AMD EPYC, Intel Xeon).", "melt and quench of the insulator on the channel with PET-MAD, 10 runs (271 atoms): 537 to 2,436 s each on 16 vCPUs (AMD EPYC, Intel Xeon).", "r²SCAN relaxation of the stack in our DFT code, 10 runs (271 atoms): 208 to 810 s each on 16 vCPUs (Intel Xeon)."]}